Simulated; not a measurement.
{"formula": "ZnS", "space_group": "F-43m", "property": "relaxed structure and ground state", "method": {"name": "RPBE", "program": "dft", "in_general": "The crystal is relaxed with density functional theory in a plane-wave PAW code, using RPBE, a GGA functional, with spin. DFT starts from a learned potential's guess (PET-MAD or PET-OMat) where that lies near the starting structure, and from the starting structure too where the guess goes far. A few collinear magnetic orders are tried wherever a moment survives, and the relaxation keeps the starting symmetry unless such an order lowers it. All this is at 0 K, for perfectly ordered crystals, without zero-point energy, spin–orbit coupling, a Hubbard U or long-range dispersion forces."}, "values": {"volume_Å3_per_atom": 20.93, "density_g_per_cm3": 3.87, "formation_energy_eV_per_atom": -0.783, "band_gap_eV": 2.03, "least_direct_gap_eV": 2.03, "magnetic_order": "none"}, "structure": {"cell": {"a": 5.511}, "sites": [["Zn", "4a", 0, 0, 0], ["S", "4c", 0.25, 0.25, 0.25]], "relaxed_in": "RPBE", "starting_structure": "a measured one from the Crystallography Open Database", "before_relaxation": {"space_group": "F-43m", "cell": {"a": 5.409}, "sites": [["Zn", "4a", 0, 0, 0], ["S", "4c", 0.25, 0.25, 0.25]]}}, "measured": ["Measured at an unlisted temperature: a = 5.409 Å (Skinner, American Mineralogist 46, 1399, 1961; COD 9000107). The relaxed volume is 5.8% larger."], "notes_on_the_results": {"notes": ["Relaxed ZnS: space group F-43m, 2 atoms in the primitive cell, 20.93 Å³ per atom, 3.87 g/cm³", "Neighbours: Zn has 4 S at 2.39 Å [ZnS₄ tetrahedron]. S has 4 Zn at 2.39 Å. The shortest Zn–Zn distance is 3.90 Å.", "Formation energy: −0.783 eV per atom, from hcp Zn (space group P6_3/mmc) and orthorhombic S₈ (space group Fddd).", "Magnetism: no moments survive from a start with parallel spins.", "Band gap (RPBE): 2.03 eV, direct, at Γ."]}, "run_times": {"this_calculation": ["RPBE single point, 2 runs (2 atoms): 3 s (6×6×6 k-mesh, spin-polarised) and 4 s (1,024 k-points) on 4 vCPUs (Intel Xeon).", "RPBE relaxation (2 atoms, 6×6×6 k-mesh, 5 steps): 5 s on 4 vCPUs (Intel Xeon).", "RPBE single point with band energies, 2 runs (2 atoms, 6×6×6 k-mesh): 3 s (bands at 68 k-points) and 4 s (bands at 2 k-points) on 4 vCPUs (Intel Xeon).", "Together these used 76 vCPU-seconds."]}}